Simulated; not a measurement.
{"formula": "VCrP2", "space_group": "P-3m1", "property": "electric field gradients and quadrupole couplings", "method": {"name": "r²SCAN", "program": "dft", "known_error": "In our tests on 74 crystals, none a known magnet or with a U, 83 quadrupole couplings lay typically 10% from the measured ones, but small ones can be far off, and in four salts with nearly degenerate d orbitals Fe's Mössbauer splittings were mostly 1.6 to 3 times too large."}, "notes": ["The gradients are for atoms at rest. Vzz is the tensor's principal value of largest size. A coupling is the size of eQVzz/h, for the isotope's tabulated quadrupole moment Q (Stone, IAEA, INDC(NDS)-0833, 2021).", "The gradients are those of the magnetic state, whose order, uneven filling of the orbitals or slight distortion can give a site a gradient or an asymmetry that the structure's symmetry forbids. Where it makes a site's atoms differ, the largest is given. An NQR line leaves out the hyperfine field of that order, which would split it.", "The remaining notes are on the crystal's structure and ground state.", "r²SCAN can give a metal moments that are too large, or that the real one lacks, and can choose the wrong order."], "caution": "Some of these results are doubtful; see the notes after them.", "values": {"sites": {"V": {"Vzz_1e21_V_per_m2": -2.58, "asymmetry": 0.49, "Vzz_axis": "at 31° to its shortest bond (to P)", "isotope": "51V", "quadrupole_coupling_size_MHz": 3.24, "highest_NQR_line_MHz": 0.678}, "Cr": {"Vzz_1e21_V_per_m2": 3.46, "asymmetry": 0.93, "isotope": "53Cr", "quadrupole_coupling_size_MHz": 12.6, "highest_NQR_line_MHz": 7.13}, "P": {"Vzz_1e21_V_per_m2": 0.54, "asymmetry": 0.33}}}, "structure": {"cell": {"a": 3.342, "c": 5.853}, "sites": [["V", "1a", 0, 0, 0], ["Cr", "1b", 0, 0, 0.5], ["P", "2d", "1/3", "2/3", 0.2542]], "relaxed_in": "r²SCAN", "starting_structure": "a calculated one from the Alexandria database"}, "ground_state": {"method": "r²SCAN", "program": "dft", "energy_above_hull_meV_per_atom": 0, "magnetic_order": "antiferromagnetic"}, "notes_on_the_results": {"notes": ["By Löwdin's projections, V's d orbitals hold 3.99 electrons, and dxy + dx²−y² − (dxz + dyz)/2 − dz² is −0.04, with z along the axis of Vzz. These counts move charge from anions to cations, so they compare only between sites with like neighbours, and to about 0.03 electron. A positive imbalance makes Vzz more positive, but uneven p orbitals, which aren't counted, often outweigh it.", "At Cr and P, a coarser mesh of k-points may change the gradient by up to a quarter, or by 0.04 × 10²¹ V/m² where it is small.", "Where the asymmetry is near 1, Vzz's sign and axis say little.", "The remaining notes are on the crystal's structure and ground state.", "In its magnetic order, a distortion strains the crystal by up to 1.3% and shifts atoms by up to 0.02 Å, which is averaged out in the structure that is given."]}, "run_times": {"this_property": ["r²SCAN single point with electric field gradients, 2 runs (8 atoms, spin-polarised): 2.1 min (1,664 k-points) and 2.8 min (3,332 k-points) on 16 vCPUs (Intel Xeon).", "r²SCAN single point (8 atoms, 720 k-points, spin-polarised): 60 s on 16 vCPUs (Intel Xeon).", "Together these used 95 vCPU-minutes."]}}